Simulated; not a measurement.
{"material": "amorphous C₅₁Si₄₉ at 2.469 g/cm³", "nominal_atomic_percent": {"C": 51.0, "Si": 49.0}, "how_its_cells_were_made": "Learned potentials (NEPs) cooled 6 melts of about 100 atoms (starting temperature 3700 to 4200 K) at 8.1 to 37 K/ps, at the stated density. Of several coolings of each, the amorphous one of lowest energy was annealed by the learned potential PET-MAD. The amorphous ones were 3 from the NEP fitted to PBEsol. VASP, in r²SCAN+rVV10 without spin, then relaxed each glass's atoms at 0 K. Springs hindered gas molecules from forming while it was hot. The density is an input. So fast a quench leaves far more dangling bonds than a real film has, and the composition may really crystallise or unmix.", "cell": "Number 3 of 3. One cell's values scatter about the glass's.", "atoms_in_the_cell": {"C": 51, "Si": 49}, "structure": {"method": "A learned potential's quench, last relaxed in r²SCAN+rVV10 by our DFT code.", "cubic_cell_side_angstrom": 11.018, "positions_angstrom": {"C": [[2.45, 7.31, 6.64], [1.55, 8.91, 3.85], [0.21, 4.3, 0.95], [3.89, 6.84, 0.7], [9.04, 1.91, 8.68], [6.79, 6.03, 10.83], [7.16, 2.97, 10.43], [3.77, 3.23, 7.98], [7.51, 8.78, 4.98], [9.88, 1.6, 0.93], [0.05, 10.46, 10.3], [8.35, 1.62, 5.67], [5.37, 0.09, 4.83], [6.26, 0.27, 7.92], [9.56, 9.41, 2.39], [4.02, 3.67, 0.04], [8.83, 8.02, 10.59], [1.77, 5.4, 9.72], [0.01, 2.96, 3.56], [8.28, 4.02, 1.99], [6.96, 4.06, 7.32], [7.8, 10.85, 10.67], [7.55, 0.84, 2.63], [6.57, 8.73, 1.88], [10.26, 8.12, 5.42], [4.08, 0.27, 3.76], [2.69, 8.44, 9.26], [3.24, 3.62, 3.53], [0.8, 7.73, 0.82], [3.04, 10.49, 6.38], [6.34, 3.01, 4.19], [4.62, 6.05, 8.76], [9.18, 4.84, 9.72], [8.96, 6.87, 2.76], [8.3, 5.23, 4.98], [10.64, 0.34, 3.82], [0.38, 1.65, 6.59], [7.61, 7.12, 7.7], [3.63, 2.04, 7.32], [0.61, 5.86, 4.47], [5.72, 8.74, 9.97], [2.03, 1.49, 1.4], [1.37, 4.73, 1.59], [8.73, 9.99, 7.84], [2.89, 9.61, 0.88], [5.23, 0.56, 0.4], [0.86, 2.68, 9.67], [5.13, 5.46, 5.83], [4.97, 8.45, 6.89], [4.41, 8.25, 4.23], [5.89, 5.79, 3.03]], "Si": [[7.88, 4.54, 0.19], [8.5, 1.56, 10.54], [7.61, 3.43, 5.56], [10.85, 2.01, 8.23], [1.28, 4.42, 3.59], [10.01, 3.23, 1.96], [5.79, 7.65, 8.34], [4.89, 5.6, 10.65], [3.95, 8.46, 10.7], [8.02, 3.51, 8.79], [5.07, 4.58, 7.55], [5.76, 9.17, 5.27], [3.17, 8.95, 7.41], [8.03, 8.51, 3.16], [6.97, 7.92, 0.18], [3.04, 1.81, 4.27], [0.51, 1.19, 0.01], [6.94, 2.71, 2.39], [5.58, 2.47, 0.34], [1.39, 9.2, 10.55], [6.15, 10.64, 9.75], [8.11, 0.73, 7.45], [4.77, 0.48, 6.66], [2.18, 1.2, 6.43], [3.15, 9.76, 4.49], [1.05, 1.42, 3.14], [9.23, 9.8, 9.86], [5.14, 7.47, 2.57], [2.86, 3.33, 1.6], [4.18, 7.11, 5.78], [9.86, 7.86, 1.27], [10.27, 1.69, 5.08], [6.72, 10.71, 1.33], [9.85, 6.41, 4.44], [5.04, 4.44, 4.12], [7.77, 5.48, 3.1], [0.06, 4.47, 10.08], [2.02, 6.22, 0.5], [6.88, 1.14, 4.39], [9.39, 0.31, 2.34], [1.85, 8.64, 2.06], [7.13, 5.75, 6.4], [3.61, 0.24, 1.46], [2.7, 6.64, 8.54], [1.06, 7.39, 5.33], [10.71, 9.46, 3.98], [8.62, 8.55, 6.5], [2.65, 3.63, 9.53], [8.33, 6.52, 9.45]]}}, "density": {"method": "It's an input.", "g_per_cm3": 2.47}, "pressure": {"method": "The static pressure at that density, in r²SCAN+rVV10 by our DFT code.", "known_error": "It was within 1.5 GPa of VASP's in 19 films. It depends on the quench, and isn't a prediction of a deposited film's stress.", "caution": "Some of these results are doubtful; see the notes after them.", "gpa": -16.6, "notes_on_the_results": {"caution": ["At this density the quenched network is strongly stretched, so the values below aren't those of a film that is free of stress."]}}, "thermal_conductivity": {"method": "Calculated by the harmonic theory of Allen and Feldman, in r²SCAN+rVV10 without spin, by our plane-wave PAW DFT code. That relaxed the cell's atoms again at its volume, to 0.003 eV/Å, and found its force constants by perturbation theory, at 500 eV and the k-point (¼, ¼, ¼). They were interpolated to 4×4×4 wavevectors. The long-ranged forces of the Born charges are left out in this cell, where the filled and empty levels at that k-point, which may be a defect's, lie within 0.5 eV, and the levels there are smeared by 0.05 eV. A mode's diffusivity sums its couplings to the others by the heat flux, and we gave that sum's delta function a Gaussian's standard deviation of 1.6 meV, which is four spacings of the lower half of the modes. The modes have Bose–Einstein statistics, and the structure is frozen at every temperature. Anharmonicity, the long free paths of sound waves, any electrons' heat and a film's interfaces are left out.", "known_error": "It failed its check, and can read far too low. For 17 films of silicon nitride, silicon and carbon at room temperature, it gave a median 0.7 of the measured value, and 0.4 to 1.0 for eight in ten. It told them apart no better than one constant does. Hydrogenated silicon came out at a third of the measured value, and a bulk diamond-like carbon at under a tenth. Three carbon films read 0.8 to 1.5 at room temperature, and 0.4 to 0.9 at 100 K.", "cautions": ["Some of these results are doubtful; see the notes after them."], "at_300_k_w_per_m_k": 1.25, "along_x_y_and_z_at_300_k_w_per_m_k": [1.28, 1.28, 1.2], "by_temperature_w_per_m_k": {"100 K": 0.542, "150 K": 0.834, "200 K": 1.03, "250 K": 1.16, "300 K": 1.25, "400 K": 1.36, "500 K": 1.42, "600 K": 1.45}, "notes_on_the_results": {"cautions": ["In this cell, halving or doubling the Gaussian changes the value at 300 K by 14%.", "In this cell, halving or doubling the Gaussian changes the value at 100 K by 28%."]}}, "notes_on_the_results": {"remarks": ["3 of the 6 melts ended with crystallites or stacked layers, and are left out."]}, "run_times": ["r²SCAN+rVV10 relaxation, perturbation theory and Allen–Feldman sums in our DFT code (100 atoms): 458 s on 16 vCPUs (AMD EPYC)."]}